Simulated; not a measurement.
{"material": "amorphous SiO₂/largely crystalline HfO₂ with an oxide layer of 75% Pm and 25% Mg", "family": "dipole layers between amorphous silica and largely crystalline hafnia", "design": {"dopant": "Pm", "codopant": "Mg", "share": 25}, "added_cations_1e14_per_cm2": {"Mg": 1.81, "Pm": 5.44}, "method": "Learned potentials made this structure. NEP89 quenched the two films, and PET-MAD relaxed them, and then, with every mass set to 25 u, melted the middle of the stack at 5000 K, held it at 3200 K for 4.5 ps, cooled it to 1400 K in 9 ps and then to 100 K, and relaxed it. r²SCAN in our DFT code at 500 eV (PAW, Γ point, dipole correction) then relaxed it for up to 12 steps, towards 0.12 eV/Å. Atoms tagged 0 stayed where the potentials put them, and those tagged 2 moved as one body. The undoped stacks' and crystalline oxides' values were calculated beforehand in our DFT code, with the same PAW files. A threshold shift is the vacuum step of a blank, which is the same stack with a layer of HfO₂, less this stack's. The learned potential is poor for open 4f shells, so it melted La in place of Pm, and only the DFT relaxation tells the two apart. There Pm is trivalent, with its 4f electrons held in the core, so their levels are left out of the gap.", "check_against_measurements": "This method missed its check: for six elements, differences between mean shifts were 0.32 V off, where 0.25 was allowed and predicting no change gives 0.44. That supports a large change's direction, and not its size. The other quantities are unchecked. No measured shift was compared for Pm.", "limits": "There is no silicon channel, gate metal or fixed charge, and the layer was put at the interface by hand. The potentials have no explicit long-range electrostatics. PET-MAD's energies favour large dipoles more than r²SCAN's do, so it probably exaggerates differences between layers. The slab's free faces can set its gap. The melt's height is fixed by an assumed volume for each oxide, which the added thickness mostly repeats.", "note": "This is one small glass. Its step scatters from glass to glass by 0.6 to 1.2 V, depending on the layer, so only the mean of many is a prediction. A state's shares are as our DFT code divides it among the atoms, and another division would give other shares.", "caution": "Some of these results are doubtful; see the notes after them.", "zero_of_the_shifts": "The blank only adds HfO₂ to HfO₂, which should shift nothing, yet its vacuum step lies 0.26 ± 0.05 V from that of the stack with no layer, for an unknown cause. So the zero of these shifts is unsure by about that much, and those from the blank were mostly more negative than the measured ones.", "threshold_shift_of_all_cells_V": {"mean": -0.619, "standard_error": 0.078, "cells": 128, "mean_from_the_stack_with_no_layer": -0.355}, "r2SCAN": {"vacuum_step_hafnia_less_silica_eV": -1.395, "slab_gap_eV": 4.258, "highest_filled_state_shares": {"O": 0.95, "Si": 0.02, "Hf": 0.0, "Pm": 0.01, "Mg": 0.02}, "lowest_empty_state_shares": {"O": 0.4, "Si": 0.0, "Hf": 0.6, "Pm": 0.0, "Mg": 0.0}, "threshold_shift_V": -0.427, "largest_force_left_eV_per_angstrom": 0.297, "dopants": {"Mg": {"effective_coordination_number": 3.63, "oxygen_bond_angstrom": 1.946, "share_of_its_oxygens_on_Si": 0.86, "share_of_its_oxygens_on_Hf": 0.0}, "Pm": {"effective_coordination_number": 5.0, "oxygen_bond_angstrom": 2.363, "share_of_its_oxygens_on_Si": 0.62, "share_of_its_oxygens_on_Hf": 0.62}}, "Si_O_Si_bridges": 37, "oxygens_on_one_Si": 22, "O_O_bonds": 0}, "structure_from_the_learned_potentials": {"cell_angstrom": [10.5, 10.5, 29.0], "elements": "O O Si O O O O O O Si Si Si Si O O Si O Si O O O Si Si O O Si O O Si O O O O Si O Si Si O O Si O O O O O O O O Si O O O Si O O O O Si Si Si Si O Si Si O O O O O Si O O Hf O O Hf O Hf Hf O O O Hf Hf O O Hf O Hf O Hf O O O Hf O Hf O O O O O Hf O O O O O O O O O O O O O O O O Hf O O Hf Hf O O O Hf O O Hf Hf O O O Hf O O Hf Hf O Hf Hf Hf O O O Pm O Pm O Pm O O O Mg Pm Mg Pm O Pm O O", "tags": "1100100101001000111011101110101010011110011010010110010101100001001110102121212121212111222222121111122122221112111121111112112222112222122121221111111111111111111", "positions_angstrom": [[7.264, 5.29, 11.666], [4.286, 8.482, 9.866], [0.344, 5.976, 6.17], [9.718, 9.804, 5.358], [4.895, 2.941, 10.667], [4.152, 6.838, 7.857], [7.251, 0.693, 5.243], [3.142, 8.443, 19.877], [0.529, 8.757, 7.477], [7.003, 9.779, 11.289], [0.458, 9.596, 8.849], [3.5, 6.407, 6.43], [4.687, 7.674, 15.2], [6.832, 5.11, 6.72], [0.654, 3.058, 7.901], [5.507, 4.121, 6.588], [6.84, 10.202, 9.727], [9.506, 8.132, 11.174], [7.786, 5.61, 9.07], [6.113, 8.684, 7.862], [2.952, 2.178, 8.89], [4.101, 3.355, 9.32], [8.399, 5.376, 10.553], [4.323, 5.068, 5.973], [7.955, 8.474, 11.467], [1.633, 4.273, 13.299], [4.799, 6.407, 14.191], [5.189, 3.599, 8.096], [1.341, 2.029, 8.919], [5.562, 2.706, 5.716], [3.482, 7.387, 16.274], [8.28, 10.356, 7.446], [7.504, 0.607, 11.978], [6.818, 10.139, 8.129], [4.544, 0.043, 5.326], [10.271, 3.161, 11.344], [4.469, 9.874, 12.933], [2.644, 7.076, 11.356], [9.791, 9.088, 9.852], [5.759, 1.071, 5.88], [3.595, 9.379, 7.477], [10.428, 8.288, 12.488], [6.105, 7.923, 16.02], [9.48, 6.137, 7.1], [2.993, 4.149, 12.475], [8.721, 3.647, 7.45], [3.735, 7.748, 5.468], [1.777, 9.181, 9.766], [0.486, 8.895, 5.843], [0.856, 2.379, 10.444], [9.141, 3.9, 10.484], [1.92, 6.02, 6.648], [4.563, 8.34, 8.281], [9.028, 3.42, 15.071], [1.916, 9.595, 5.398], [3.301, 4.71, 9.683], [0.292, 7.362, 5.274], [2.896, 8.558, 10.755], [7.9, 3.657, 16.277], [8.717, 0.44, 5.974], [3.476, 9.358, 5.848], [0.119, 4.393, 5.691], [10.071, 3.192, 6.685], [0.606, 10.485, 16.49], [9.642, 1.796, 5.973], [0.574, 0.648, 8.473], [3.119, 9.569, 12.041], [0.588, 4.451, 12.006], [5.673, 9.215, 12.068], [8.234, 5.179, 7.587], [9.56, 6.529, 10.747], [5.866, 0.78, 7.476], [6.672, 5.961, 22.231], [6.685, 5.9, 20.062], [4.924, 7.075, 21.94], [6.623, 6.85, 17.733], [6.671, 4.588, 23.703], [5.136, 4.414, 19.666], [1.425, 3.298, 23.331], [0.955, 10.473, 14.891], [3.174, 4.589, 23.702], [1.909, 5.381, 17.937], [8.424, 8.548, 23.326], [3.162, 1.751, 18.096], [1.426, 9.803, 21.744], [1.268, 2.81, 18.319], [8.417, 4.644, 19.601], [3.566, 3.176, 19.426], [3.172, 5.961, 22.228], [3.173, 9.838, 23.703], [10.174, 0.715, 22.227], [10.173, 4.591, 23.703], [3.174, 2.148, 23.757], [6.674, 7.398, 23.756], [1.442, 9.465, 19.616], [1.425, 4.552, 21.747], [9.958, 7.514, 17.881], [9.953, 3.295, 20.01], [7.069, 5.064, 16.295], [8.875, 3.566, 17.632], [4.773, 0.445, 17.918], [8.422, 4.553, 21.748], [8.424, 3.297, 23.33], [10.059, 8.552, 19.692], [10.174, 2.15, 23.755], [3.173, 7.397, 23.753], [4.924, 1.826, 21.94], [10.174, 7.4, 23.754], [8.37, 0.706, 14.684], [10.12, 9.235, 16.695], [5.382, 3.725, 13.434], [8.422, 9.802, 21.743], [8.489, 6.121, 18.183], [10.234, 0.522, 20.013], [8.351, 0.731, 18.167], [3.055, 0.474, 20.012], [8.423, 7.077, 21.939], [1.449, 7.938, 18.185], [6.792, 3.407, 19.426], [10.094, 1.6, 14.445], [5.199, 8.043, 18.609], [6.603, 0.005, 20.122], [9.927, 1.975, 18.584], [6.673, 0.712, 22.23], [3.366, 2.793, 16.469], [4.936, 5.535, 17.937], [10.173, 9.841, 23.696], [1.425, 8.548, 23.327], [4.923, 9.799, 21.746], [1.425, 1.829, 21.94], [8.445, 9.819, 19.609], [1.453, 4.422, 19.659], [4.924, 4.55, 21.745], [6.674, 2.148, 23.756], [6.674, 9.839, 23.702], [4.924, 8.545, 23.329], [10.361, 5.736, 19.98], [8.423, 1.828, 21.939], [3.173, 0.712, 22.231], [3.256, 6.974, 18.373], [1.423, 7.078, 21.938], [4.77, 9.763, 19.595], [10.173, 5.963, 22.231], [4.924, 3.297, 23.329], [1.216, 3.006, 14.211], [1.667, 0.114, 17.743], [4.318, 9.051, 14.359], [0.977, 7.874, 14.434], [3.185, 5.707, 20.104], [0.732, 4.413, 16.244], [6.737, 2.528, 16.031], [5.014, 5.561, 11.93], [10.43, 6.605, 16.114], [9.703, 2.237, 12.527], [10.41, 1.489, 16.524], [4.124, 2.539, 12.376], [4.837, 4.308, 15.616], [1.935, 5.406, 10.752], [6.934, 0.075, 16.499], [4.722, 0.928, 13.223], [7.182, 2.335, 13.185], [1.592, 5.558, 14.257], [7.878, 8.56, 18.093]]}, "structure_after_r2SCAN": {"cell_angstrom": [10.5, 10.5, 29.0], "elements": "O O Si O O O O O O Si Si Si Si O O Si O Si O O O Si Si O O Si O O Si O O O O Si O Si Si O O Si O O O O O O O O Si O O O Si O O O O Si Si Si Si O Si Si O O O O O Si O O Hf O O Hf O Hf Hf O O O Hf Hf O O Hf O Hf O Hf O O O Hf O Hf O O O O O Hf O O O O O O O O O O O O O O O O Hf O O Hf Hf O O O Hf O O Hf Hf O O O Hf O O Hf Hf O Hf Hf Hf O O O Pm O Pm O Pm O O O Mg Pm Mg Pm O Pm O O", "tags": "1100100101001000111011101110101010011110011010010110010101100001001110102121212121212111222222121111122122221112111121111112112222112222122121221111111111111111111", "positions_angstrom": [[7.158, 5.356, 11.554], [4.356, 8.542, 9.858], [0.344, 5.976, 6.17], [9.718, 9.804, 5.358], [4.87, 3.187, 10.727], [4.152, 6.838, 7.857], [7.251, 0.693, 5.243], [3.13, 9.398, 19.732], [0.529, 8.757, 7.477], [6.966, 10.086, 11.319], [0.458, 9.596, 8.849], [3.5, 6.407, 6.43], [4.514, 8.259, 15.005], [6.832, 5.11, 6.72], [0.654, 3.058, 7.901], [5.507, 4.121, 6.588], [6.829, 10.22, 9.717], [9.461, 8.397, 11.244], [7.726, 5.785, 8.99], [6.113, 8.684, 7.862], [2.954, 2.189, 8.979], [4.082, 3.44, 9.319], [8.315, 5.606, 10.477], [4.323, 5.068, 5.973], [7.986, 8.881, 11.693], [1.577, 4.826, 13.15], [4.791, 6.906, 14.121], [5.189, 3.599, 8.096], [1.337, 2.048, 8.937], [5.562, 2.706, 5.716], [3.304, 7.978, 16.05], [8.28, 10.356, 7.446], [7.381, 1.025, 11.785], [6.818, 10.139, 8.129], [4.544, 0.043, 5.326], [10.292, 3.505, 11.189], [4.294, 10.292, 12.734], [2.842, 7.275, 11.432], [9.747, 9.226, 9.848], [5.759, 1.071, 5.88], [3.595, 9.379, 7.477], [10.541, 8.561, 12.41], [5.894, 8.745, 15.716], [9.48, 6.137, 7.1], [2.987, 4.663, 12.39], [8.721, 3.647, 7.45], [3.735, 7.748, 5.468], [1.759, 9.026, 9.664], [0.486, 8.895, 5.843], [0.782, 2.5, 10.426], [9.16, 4.206, 10.304], [1.92, 6.02, 6.648], [4.563, 8.34, 8.281], [9.074, 4.272, 14.952], [1.916, 9.595, 5.398], [3.202, 4.77, 9.475], [0.292, 7.362, 5.274], [2.948, 8.714, 10.687], [7.956, 4.632, 16.115], [8.717, 0.44, 5.974], [3.476, 9.358, 5.848], [0.119, 4.393, 5.691], [10.071, 3.192, 6.685], [0.509, 11.254, 16.389], [9.642, 1.796, 5.973], [0.574, 0.648, 8.473], [3.07, 10.001, 11.682], [0.637, 4.819, 11.759], [5.612, 9.572, 12.106], [8.234, 5.179, 7.587], [9.328, 6.809, 10.833], [5.866, 0.78, 7.476], [6.652, 6.97, 21.983], [6.632, 6.854, 19.853], [4.904, 8.083, 21.692], [6.558, 7.838, 17.449], [6.651, 5.597, 23.455], [5.136, 5.344, 19.438], [1.405, 4.306, 23.083], [0.684, 11.098, 14.776], [3.154, 5.597, 23.454], [1.831, 6.254, 17.748], [8.404, 9.556, 23.079], [3.103, 2.659, 17.859], [1.406, 10.812, 21.496], [1.233, 3.674, 18.096], [8.394, 5.641, 19.368], [3.545, 4.116, 19.169], [3.152, 6.97, 21.98], [3.153, 10.847, 23.455], [10.153, 1.723, 21.979], [10.153, 5.6, 23.456], [3.154, 3.156, 23.51], [6.654, 8.406, 23.508], [1.422, 10.401, 19.41], [1.405, 5.561, 21.499], [10.104, 8.236, 17.817], [9.97, 4.301, 19.818], [7.128, 6.029, 16.033], [8.978, 4.624, 17.442], [4.754, 1.39, 17.659], [8.402, 5.561, 21.5], [8.404, 4.306, 23.083], [10.03, 9.484, 19.516], [10.154, 3.158, 23.507], [3.152, 8.406, 23.506], [4.904, 2.835, 21.692], [10.154, 8.409, 23.507], [8.047, 1.708, 14.502], [9.998, 10.112, 16.877], [5.348, 4.177, 13.423], [8.402, 10.811, 21.495], [8.392, 7.15, 18.001], [10.235, 1.479, 19.779], [8.272, 1.757, 18.007], [3.053, 1.437, 19.76], [8.403, 8.086, 21.691], [1.515, 8.856, 18.022], [6.811, 4.372, 19.188], [9.881, 2.355, 14.377], [5.053, 8.955, 18.317], [6.567, 0.968, 19.896], [9.864, 2.935, 18.416], [6.653, 1.72, 21.982], [3.252, 3.775, 16.259], [4.943, 6.409, 17.69], [10.153, 10.849, 23.449], [1.404, 9.556, 23.079], [4.903, 10.808, 21.498], [1.405, 2.838, 21.692], [8.401, 10.743, 19.33], [1.455, 5.292, 19.422], [4.904, 5.559, 21.497], [6.654, 3.156, 23.508], [6.654, 10.847, 23.454], [4.904, 9.554, 23.081], [10.362, 6.759, 19.641], [8.403, 2.837, 21.691], [3.153, 1.721, 21.983], [3.242, 7.859, 18.205], [1.403, 8.086, 21.69], [4.746, 10.696, 19.356], [10.152, 6.972, 21.983], [4.904, 4.305, 23.081], [1.123, 3.61, 14.094], [1.715, 0.965, 17.496], [3.793, 9.38, 14.027], [1.158, 8.474, 14.326], [3.182, 6.634, 19.876], [0.781, 5.168, 16.046], [6.757, 3.515, 16.158], [4.968, 5.978, 12.057], [10.545, 7.413, 15.993], [9.559, 2.787, 12.416], [10.326, 2.271, 16.411], [4.009, 2.984, 12.458], [5.004, 4.994, 15.546], [2.095, 5.678, 10.622], [6.828, 1.16, 16.416], [4.504, 1.303, 13.149], [7.11, 2.975, 12.548], [1.506, 6.159, 14.032], [7.56, 9.619, 17.896]]}, "notes_on_the_results": {"known_limit": "Where our DFT code holds a lanthanide's 4f shell in the core, it uses pslibrary's PAW files with an added f projector. That projector was set by agreement with VASP, so a repeat in VASP isn't wholly independent. "}, "run_times": ["melt and quench of 2 cells with the learned potential PET-MAD, 64 runs (163 atoms): 2,687 to 6,973 s each on 4 vCPUs (AMD EPYC, Intel Xeon).", "r²SCAN relaxation in our DFT code, 128 runs (163 atoms): 160 to 1,145 s each on 16 vCPUs (AMD EPYC, Intel Xeon).", "HSE06 single point in our DFT code, 4 runs (163 atoms): 549 to 961 s each on 16 vCPUs (AMD EPYC, Intel Xeon)."]}